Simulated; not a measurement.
{"formula": "MoI2", "space_group": "Cmce", "property": "relaxed structure and ground state", "method": {"name": "r²SCAN0", "program": "dft", "in_general": "The crystal is relaxed with density functional theory in a plane-wave PAW code, using r²SCAN0, a hybrid of r²SCAN with a quarter of exact exchange, with spin. DFT starts from a learned potential's guess (PET-MAD or PET-OMat) where that lies near the starting structure, and from the starting structure too where the guess goes far. A few collinear magnetic orders are tried wherever a moment survives, and the relaxation keeps the starting symmetry unless such an order lowers it. All this is at 0 K, for perfectly ordered crystals, without zero-point energy, spin–orbit coupling, a Hubbard U or long-range dispersion forces. Here r²SCAN relaxes each crystal first and searches its magnetic orders. r²SCAN0 then relaxes it again on a coarser k-mesh, and its energy is corrected to the usual mesh by the change that r²SCAN shows between the two. In HSE06, where we tested it, that leaves an error of about 2 meV per atom in an insulator, and up to 20 in a metal. Where both functionals give a crystal no moments and a gap of over 0.15 eV, and r²SCAN shows that the coarser mesh displaces its structure, that is corrected in the same way.", "caveats": ["Here k is in the reciprocal axes of the conventional cell. r²SCAN0 is meant for wide gaps. In our tests, those that it put under 5 eV were 0.8 eV too wide on average.", "Spin–orbit coupling, which is left out, may narrow this gap. In our tests on 207 iodides, pooled over methods from PBE and r²SCAN to hybrids and G₀W₀, it took 0.2 eV off the gap in the median, and up to 0.5."]}, "values": {"volume_Å3_per_atom": 37.64, "density_g_per_cm3": 5.14, "formation_energy_eV_per_atom": -0.554, "band_gap_eV": 3.51, "least_direct_gap_eV": 3.51, "magnetic_order": "none"}, "structure": {"cell": {"a": 16.718, "b": 12.736, "c": 12.729}, "sites": [["Mo", "8d", 0.1113, 0, 0], ["Mo", "8f", 0, 0.0671, 0.13], ["Mo", "8f", 0, 0.13, 0.933], ["I", "8d", 0.2807, 0, 0], ["I", "8f", 0, 0.1583, 0.3417], ["I", "16g", 0.1169, 0.0668, 0.7922], ["I", "16g", 0.1169, 0.2077, 0.0668]], "relaxed_in": "r²SCAN0", "starting_structure": "a measured one from the Crystallography Open Database", "before_relaxation": {"space_group": "Cmce", "cell": {"a": 15.803, "b": 12.562, "c": 12.562}, "sites": [["Mo", "8d", 0.1193, 0, 0], ["Mo", "8f", 0, 0.0654, 0.1356], ["Mo", "8f", 0, 0.1357, 0.9347], ["I", "8d", 0.2968, 0, 0], ["I", "8f", 0, 0.1505, 0.3492], ["I", "16g", 0.1233, 0.0736, 0.7915], ["I", "16g", 0.1237, 0.2086, 0.0733]]}}, "measured": ["Measured at an unlisted temperature: a = 15.803 Å, b = 12.562 Å and c = 12.562 Å (Zhurnal Neorganicheskoi Khimii 26, 1964, 1981; COD 1529547). The relaxed volume is 8.7% larger. In the measured cell, the relaxed fractional coordinates put every atom within 0.26 Å of its measured place."], "notes_on_the_results": {"notes": ["Relaxed MoI₂: space group Cmce, 36 atoms in the primitive cell, 37.64 Å³ per atom, 5.14 g/cm³", "Neighbours: Mo1, Mo2 and Mo3 have 4 Mo at 2.63 to 2.64 Å and 5 I at 2.77 to 2.94 Å. I1 has 1 Mo at 2.83 Å. I2 has 2 Mo at 2.93 and 2.94 Å (137° apart). I3 and I4 have 3 Mo at 2.77 to 2.78 Å.", "The strongest bonds, judged by their lengths, form layers, and the shortest contact between those is I–I at 4.18 Å.", "DFT ends in this structure both from the starting structure and from a learned potential's guess. Those two relaxations were in r²SCAN, from whose result r²SCAN0 went on.", "Formation energy: −0.554 eV per atom, from bcc Mo (space group Im-3m) and solid I₂ (space group Cmce).", "Magnetism: no moments.", "r²SCAN had relaxed the crystal to 37.90 Å³ per atom.", "Band gap (r²SCAN0): 3.51 eV, direct, at a point near k = (0, 0.49, 0.4). The conduction bands are as low at the zone-boundary point k = (0.5, 0.5, 0.5), to within 0.01 eV. Spin–orbit coupling, which is left out, may narrow this gap. In our tests on 207 iodides, pooled over methods from PBE and r²SCAN to hybrids and G₀W₀, it took 0.2 eV off the gap in the median, and up to 0.5. On this structure r²SCAN's gap is 1.96 eV, and direct. Here k is in the reciprocal axes of the conventional cell. r²SCAN0 is meant for wide gaps. In our tests, those that it put under 5 eV were 0.8 eV too wide on average."]}, "run_times": {"this_calculation": ["The learned potential PET-MAD, first guess at the structure, which DFT may not use (36 atoms): 13 s on 4 vCPUs (Intel Xeon).", "r²SCAN single point, 3 runs (36 atoms): from 20 s (8 k-points, spin-polarised) to 33 s (32 k-points) on 16 vCPUs, summing to 74 s.", "r²SCAN single point (36 atoms, 4 k-points): 50 s on 4 vCPUs (Intel Xeon).", "r²SCAN relaxation, 3 runs (36 atoms): from 23 s (32 k-points, 2 steps) to 35 s (8 k-points, 6 steps) on 16 vCPUs, summing to 86 s.", "r²SCAN0 relaxation (36 atoms, 4 k-points, 6 steps): 2.0 min on 32 vCPUs (AMD EPYC).", "r²SCAN single point with band energies, 4 runs (36 atoms, 8 k-points): from 13 s (bands at 6 k-points) to 49 s (bands at 24 k-points) on 16 vCPUs (AMD EPYC), summing to 2.0 min.", "r²SCAN0 single point with band energies (36 atoms, 4 k-points, bands at 2 k-points): 1.7 min on 32 vCPUs (Intel Xeon).", "Together these used 3.3 vCPU-hours."]}}